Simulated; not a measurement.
{"formula": "Ba2Mg2CuP3", "space_group": "P6_3/mmc", "property": "band gap under pressure", "method": {"name": "r²SCAN, from cells of slightly less and more volume with the shape and atoms relaxed, at 0 K", "program": "dft", "known_error": "In our tests of r²SCAN on nine mostly stiff crystals without moments, the gap's dE/d ln V was on average 1.0 eV from the measured one and its dE/dP 7 meV per GPa, though a soft crystal's error per GPa can be many times that."}, "caution": "Some of these results are doubtful; see the notes after them.", "values": {"gap_slope_with_pressure_meV_per_GPa": -21.5, "gap_slope_with_log_volume_eV": 1.24, "least_direct_gap_slope_with_log_volume_eV": 0.01, "hydrostatic_bulk_modulus_GPa": 57.6}, "structure": {"cell": {"a": 4.305, "c": 24.349}, "sites": [["Ba", "4e", 0, 0, 0.1573], ["Mg", "4f", "1/3", "2/3", 0.5384], ["Cu", "2c", "1/3", "2/3", 0.25], ["P", "2d", "1/3", "2/3", 0.75], ["P", "4f", "1/3", "2/3", 0.0699]], "relaxed_in": "r²SCAN", "starting_structure": "a calculated one, made by putting other elements into a structure from the Materials Project or the Crystallography Open Database and relaxing it with the learned potential PET-OMat"}, "ground_state": {"method": "r²SCAN", "program": "dft", "energy_above_hull_meV_per_atom": 7, "band_gap_eV": 0.62, "magnetic_order": "none"}, "notes_on_the_results": {"notes": ["With 2% less and more volume (steps of 0.02 in ln V), and the shape and atoms relaxed, the pressure changes by +1.20 and −1.10 GPa, which is a bulk modulus of 57.6 GPa. Each 1% of volume changes a by 0.33% and c by 0.33%.", "The r²SCAN gap changes by −24 meV when squeezed and by +25 meV when stretched, so dE/d ln V is 1.24 eV and dE/dP is −21.5 meV per GPa.", "The least direct gap changes by −3 meV when squeezed and by −2 meV when stretched, so its dE/d ln V is 0.01 eV and its dE/dP is −0.2 meV per GPa. The two sides differ, so that slope is rough.", "A slope of under 1 eV in the volume is within the method's error, so even its sign is unsure.", "The remaining notes are on the crystal's structure and ground state.", "At its size, the gap in r²SCAN is typically 20 to 40% too narrow, by our tests, and can be under half the real one."]}, "run_times": {"this_property": ["r²SCAN relaxation in a fixed cell, 5 runs (16 atoms, 162 k-points): from 11 s (2 steps) to 17 s (4 steps) on 16 vCPUs (AMD EPYC), summing to 67 s.", "r²SCAN single point with band energies, 3 runs (16 atoms, bands at 27 k-points): from 8 s to 9 s (both of those: 98 k-points) on 16 vCPUs (AMD EPYC), summing to 26 s.", "Together these used 25 vCPU-minutes."]}}